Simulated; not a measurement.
{"material": "LaAl₀.₅Sc₀.₅O₃/NaTa₀.₅Sb₀.₅O₃ on LaAl₀.₅Sc₀.₅O₃(001)", "family": "junctions of perovskite oxides", "design": {"substrate": "LaAl0.5Sc0.5O3", "face": "001", "first": "LaAl0.5Sc0.5O3", "second": "NaTa0.5Sb0.5O3"}, "junction": "LaAl₀.₅Sc₀.₅O₃/NaTa₀.₅Sb₀.₅O₃ on LaAl₀.₅Sc₀.₅O₃(001)", "structure": "perovskite", "substrate": "LaAl₀.₅Sc₀.₅O₃", "face": "(001)", "method": {"program": "dft", "version": "0.2.0 for most permittivities and relaxations of superlattices", "settings": "PAW at 520 eV. Each layer is relaxed in r²SCAN as a strained bulk crystal. Its band edges are those of a dielectric-dependent hybrid, which is PBE0 with its share of exact exchange set once to the inverse of the layer's electronic permittivity in r²SCAN. r²SCAN adds the shifts from a finer k-mesh and from spin–orbit coupling. The potentials at the atoms of an r²SCAN superlattice line up the two layers, whose middles are held while the interfaces relax, and the barriers are the mean of its two interfaces'."}, "check_against_measurements": {"summary": "The barrier for holes was compared with five measured junctions (Schafranek et al., 2011; Treske et al., 2015; Baniecki et al., 2017; Kim et al., 2019; Hoffmann et al., 2026), which are too few for a verdict. Two of the five are photoemission values that their authors think 0.3 and 0.4 eV too small, and two more junctions were left out since laboratories disagree. Its mean error was 0.58 eV in a value, more than the measured values' mean size of 0.34 eV, and 0.43 eV in a change between two junctions, which beats predicting no change (0.73 eV) only through one of the five. Two barriers calculated as 1.1 eV were measured as 0.16 and 0.30 eV, and one calculated as −0.54 eV as 0.15 eV. HSE06, which hadn't been chosen beforehand, did better on the same five, with 0.37 eV in a value and 0.16 eV in a change. The barrier for electrons did worse than predicting no change, with a mean error of 1.2 eV on six junctions, whose values were derived from valence offsets and gaps, or from tunnelling fits that their authors call underestimates (Kim et al., 2017 and 2019; Cho et al., 2021). Alloys and the gaps are unchecked.", "properties": {"barrier for holes": {"bar": "missed, with too few cases, an error in a change of 0.43 eV, against a bar of 0.35 and 0.73 for predicting no change, and an error in a value of 0.58 eV, against a bar of 0.17", "least_change_taken_as_resolved": "0.75 eV"}}, "failed": {"barrier for electrons": "an error in a change of 0.83 eV, against a bar of 0.13 and 0.27 for predicting no change"}}, "warnings": "An alloy is one small ordered cell, the interfaces are undoped, and the atoms don't vibrate. Whether a layer could be grown, or would relax its strain, separate or take another structure, is untested. Each bulk layer keeps a centre of inversion, so a ferroelectric is calculated unpolarised. The superlattice's free planes can polarise. In five junctions with a titanate, barring their moves in the plane changed the r²SCAN line-up by up to 0.05 eV. Relaxed in the DFT code's r²SCAN, eleven alloys' lattice constants lay from 0.1% below to 0.8% above the interpolated ones, so an alloy's strains can be out by that much. Two B cations in equal amounts are in rock-salt order, whose gap may be far from a random alloy's. The layers share an AO plane at one interface and a BO₂ plane at the other, and the barriers are the mean of the two. Those planes leave no charge even where the cations' valences differ, so any electron gas is left out.", "definitions": "The barrier for electrons is the second layer's conduction edge less the first's, and that for holes is the first's valence edge less the second's. Of the four methods, the last is the result, and the only one that the check against measurements speaks of. The substrate only sets the lattice in the plane. Strain is positive under tension, against a lattice that in an alloy is interpolated linearly between calculated ones.", "barriers_from_the_first_layer_into_the_second_eV": {"r²SCAN": {"electrons": -1.718, "holes": 0.273}, "HSE06": {"electrons": -1.783, "holes": 0.31}, "dielectric-dependent hybrid": {"electrons": -1.7, "holes": 0.474}, "that hybrid with spin–orbit coupling": {"electrons": -1.715, "holes": 0.481}}, "calculated_alignment": "staggered (type II)", "layers": [{"material": "LaAl₀.₅Sc₀.₅O₃", "is_an_ordered_model_of_an_alloy": true, "strains_along_the_cell_vectors_in_the_plane_percent": [0.0, 0.0], "principal_strains_in_the_plane_percent": [0.0, 0.0], "strain_along_the_growth_percent": 0.07, "mean_bonds_A": {"Al–O": 1.919, "Sc–O": 2.08}, "mean_B_O_B_angles_degrees": {"in the plane": 158.4, "across the plane": 156.2}, "electronic_permittivity_r2scan": 4.55, "share_of_exact_exchange": 0.22, "orbitals_of_the_edges_r2scan": {"valence": {"O 2p": 0.953, "La 5p": 0.021, "La 5d": 0.021}, "conduction": {"O 2p": 0.031, "Sc 3d": 0.364, "La 5d": 0.08, "La 4f": 0.521}}, "gap_eV": {"r²SCAN": 4.839, "HSE06": 5.918, "dielectric-dependent hybrid": 6.395, "that hybrid with spin–orbit coupling": 6.399}, "structure_before_relaxing_A": {"symbols": ["O", "O", "O", "O", "O", "O", "O", "O", "O", "O", "O", "O", "Al", "Sc", "Sc", "Al", "La", "La", "La", "La"], "cell": [[5.548, 0.0, 0.0], [0.0, 5.548, 0.0], [0.0, 0.0, 7.846]], "positions": [[1.2483, 1.5257, -0.196151], [4.0223, 1.2483, 0.196151], [1.5257, 4.2997, -0.196151], [4.2997, 4.0223, 0.196151], [0.277398, 0.0, 1.9615], [2.496602, 2.774, 1.9615], [1.2483, 1.5257, 4.119151], [4.0223, 1.2483, 3.726849], [1.5257, 4.2997, 4.119151], [4.2997, 4.0223, 3.726849], [-0.277398, 0.0, 5.8845], [3.051398, 2.774, 5.8845], [0.0, 0.0, 0.0], [2.774, 2.774, 0.0], [0.0, 0.0, 3.923], [2.774, 2.774, 3.923], [2.774, 0.0, 1.9615], [0.0, 2.774, 1.9615], [2.774, 0.0, 5.8845], [0.0, 2.774, 5.8845]]}, "structure_after_relaxing_A": {"symbols": ["O", "O", "O", "O", "O", "O", "O", "O", "O", "O", "O", "O", "Al", "Sc", "Sc", "Al", "La", "La", "La", "La"], "cell": [[5.548, 0.0, 0.0], [0.0, 5.548, 0.0], [0.038639, 0.0, 7.851215]], "positions": [[1.213009, 1.486229, 7.542552], [4.079433, 1.183917, 0.306341], [1.507206, 4.364083, 7.544874], [4.373629, 4.061771, 0.308663], [0.416712, 0.065029, 1.880535], [2.376608, 2.839029, 2.045072], [1.324752, 1.590083, 4.231948], [3.96769, 1.287771, 3.616944], [1.618948, 4.260229, 4.234271], [4.261886, 3.957917, 3.619267], [5.169927, -0.065029, 5.97068], [3.210031, 2.708971, 5.806143], [0.0, -0.0, 0.0], [2.774, 2.774, -0.0], [0.019319, -0.0, 3.925608], [2.793319, 2.774, 3.925608], [2.818776, -0.12662, 1.969348], [-0.025457, 2.64738, 1.95626], [2.767863, 0.12662, 5.881867], [0.064095, 2.90062, 5.894955]]}}, {"material": "NaTa₀.₅Sb₀.₅O₃", "is_an_ordered_model_of_an_alloy": true, "strains_along_the_cell_vectors_in_the_plane_percent": [1.65, 1.65], "principal_strains_in_the_plane_percent": [1.65, 1.65], "strain_along_the_growth_percent": -0.31, "mean_bonds_A": {"Ta–O": 1.986, "Sb–O": 1.983}, "mean_B_O_B_angles_degrees": {"in the plane": 159.6, "across the plane": 156.0}, "electronic_permittivity_r2scan": 4.06, "share_of_exact_exchange": 0.246, "orbitals_of_the_edges_r2scan": {"valence": {"O 2p": 0.998}, "conduction": {"O 2s": 0.151, "O 2p": 0.153, "Ta 6s": 0.009, "Ta 5d": 0.37, "Sb 5s": 0.315}}, "gap_eV": {"r²SCAN": 3.395, "HSE06": 4.445, "dielectric-dependent hybrid": 5.168, "that hybrid with spin–orbit coupling": 5.165}, "structure_before_relaxing_A": {"symbols": ["O", "O", "O", "O", "O", "O", "O", "O", "O", "O", "O", "O", "Ta", "Sb", "Sb", "Ta", "Na", "Na", "Na", "Na"], "cell": [[5.548, 0.0, 0.0], [0.0, 5.548, 0.0], [0.0, 0.0, 7.643624]], "positions": [[1.2483, 1.5257, -0.191085], [4.0223, 1.2483, 0.191085], [1.5257, 4.2997, -0.191085], [4.2997, 4.0223, 0.191085], [0.277408, 0.0, 1.910906], [2.496592, 2.774, 1.910906], [1.2483, 1.5257, 4.012897], [4.0223, 1.2483, 3.630727], [1.5257, 4.2997, 4.012897], [4.2997, 4.0223, 3.630727], [-0.277408, 0.0, 5.732718], [3.051408, 2.774, 5.732718], [0.0, 0.0, 0.0], [2.774, 2.774, 0.0], [0.0, 0.0, 3.821812], [2.774, 2.774, 3.821812], [2.774, 0.0, 1.910906], [0.0, 2.774, 1.910906], [2.774, 0.0, 5.732718], [0.0, 2.774, 5.732718]]}, "structure_after_relaxing_A": {"symbols": ["O", "O", "O", "O", "O", "O", "O", "O", "O", "O", "O", "O", "Ta", "Sb", "Sb", "Ta", "Na", "Na", "Na", "Na"], "cell": [[5.548, 0.0, 0.0], [0.0, 5.548, 0.0], [-0.001434, 0.0, 7.694705]], "positions": [[1.23643, 1.533748, 7.408432], [4.010871, 1.23882, 0.282618], [1.535695, 4.30918, 7.412086], [4.310136, 4.014252, 0.286272], [0.404526, 0.060424, 1.928199], [2.368757, 2.834424, 1.919153], [1.236154, 1.53518, 4.129971], [4.011147, 1.240252, 3.56108], [1.535419, 4.307748, 4.133624], [4.310412, 4.01282, 3.564734], [5.14204, -0.060424, 5.766506], [3.177809, 2.713576, 5.775551], [0.0, 0.0, -0.0], [2.774, 2.774, -0.0], [-0.000717, 0.0, 3.847352], [2.773283, 2.774, 3.847352], [2.805912, -0.112263, 1.922341], [-0.032629, 2.661737, 1.925012], [2.740654, 0.112263, 5.772364], [0.031195, 2.886263, 5.769693]]}}], "superlattice": {"thicknesses_A": {"LaAl₀.₅Sc₀.₅O₃": 21.6, "NaTa₀.₅Sb₀.₅O₃": 25.0}, "atoms_held": [1, 3, 6, 8, 11, 14, 17, 20, 23, 26, 29, 31, 34, 36, 39, 42, 45, 48, 51, 53, 56, 59, 63, 66, 70, 73, 76, 79, 82, 85, 89, 92, 95, 98, 102, 105, 108, 111, 115, 118], "structure_before_relaxing_A": {"symbols": ["O", "O", "O", "O", "O", "O", "O", "O", "O", "O", "O", "O", "O", "O", "O", "O", "O", "O", "O", "O", "O", "O", "O", "O", "O", "O", "O", "O", "O", "O", "O", "O", "O", "Al", "Al", "Al", "Sc", "Sc", "Sc", "Sc", "Sc", "Al", "Al", "Al", "La", "La", "La", "La", "La", "La", "La", "La", "La", "La", "La", "O", "O", "O", "O", "O", "O", "O", "O", "O", "O", "O", "O", "O", "O", "O", "O", "O", "O", "O", "O", "O", "O", "O", "O", "O", "O", "O", "O", "O", "O", "O", "O", "O", "O", "O", "O", "O", "O", "O", "Ta", "Ta", "Ta", "Sb", "Sb", "Sb", "Sb", "Sb", "Sb", "Sb", "Ta", "Ta", "Ta", "Na", "Na", "Na", "Na", "Na", "Na", "Na", "Na", "Na", "Na", "Na", "Na", "Na"], "cell": [[5.548, 0.0, 0.0], [0.0, 5.548, 0.0], [0.101597, 0.0, 46.598632]], "positions": [[1.275967, 1.486229, 46.289969], [1.213009, 1.486229, 7.542552], [1.251648, 1.486229, 15.393767], [4.118072, 1.183917, 8.157556], [4.156711, 1.183917, 16.008771], [1.570164, 4.364083, 46.292291], [1.507206, 4.364083, 7.544874], [1.545845, 4.364083, 15.396089], [4.412268, 4.061771, 8.159878], [4.450907, 4.061771, 16.011093], [0.416712, 0.065029, 1.880535], [0.455351, 0.065029, 9.73175], [0.49399, 0.065029, 17.582965], [2.376608, 2.839029, 2.045072], [2.415247, 2.839029, 9.896287], [2.453886, 2.839029, 17.747502], [1.324752, 1.590083, 4.231948], [1.363391, 1.590083, 12.083163], [1.40203, 1.590083, 19.934378], [3.96769, 1.287771, 3.616944], [4.006329, 1.287771, 11.468159], [4.044968, 1.287771, 19.319374], [1.618948, 4.260229, 4.234271], [1.657587, 4.260229, 12.085486], [1.696226, 4.260229, 19.936701], [4.261886, 3.957917, 3.619267], [4.300525, 3.957917, 11.470482], [4.339164, 3.957917, 19.321697], [5.169927, 5.482971, 5.97068], [5.208566, 5.482971, 13.821895], [3.210031, 2.708971, 5.806143], [3.24867, 2.708971, 13.657358], [3.287309, 2.708971, 21.508573], [0.0, 0.0, -0.0], [0.038639, 0.0, 7.851215], [0.077278, 0.0, 15.70243], [2.812639, 2.774, 7.851215], [2.851278, 2.774, 15.70243], [0.019319, 0.0, 3.925608], [0.057958, 0.0, 11.776823], [0.096597, 0.0, 19.628038], [2.793319, 2.774, 3.925608], [2.831958, 2.774, 11.776823], [2.870597, 2.774, 19.628038], [2.818776, 5.42138, 1.969348], [2.857415, 5.42138, 9.820563], [2.896054, 5.42138, 17.671778], [5.522543, 2.64738, 1.95626], [5.561182, 2.64738, 9.807475], [0.051821, 2.64738, 17.65869], [2.767863, 0.12662, 5.881867], [2.806502, 0.12662, 13.733082], [0.064095, 2.90062, 5.894955], [0.102734, 2.90062, 13.74617], [0.141373, 2.90062, 21.597385], [1.343763, 1.533748, 23.228245], [1.342329, 1.533748, 30.92295], [1.340895, 1.533748, 38.617655], [4.11677, 1.23882, 23.797136], [4.115336, 1.23882, 31.491841], [4.113902, 1.23882, 39.186546], [4.010871, 1.23882, 0.282618], [1.643028, 4.30918, 23.231899], [1.641594, 4.30918, 30.926604], [1.64016, 4.30918, 38.621309], [4.416035, 4.014252, 23.80079], [4.414601, 4.014252, 31.495495], [4.413167, 4.014252, 39.1902], [4.310136, 4.014252, 0.286272], [0.510425, 0.060424, 25.442717], [0.508991, 0.060424, 33.137422], [0.507557, 0.060424, 40.832127], [2.474656, 2.834424, 25.433671], [2.473222, 2.834424, 33.128376], [2.471788, 2.834424, 40.823081], [1.342053, 1.53518, 27.644489], [1.340619, 1.53518, 35.339194], [1.339185, 1.53518, 43.033899], [4.117046, 1.240252, 27.075598], [4.115612, 1.240252, 34.770303], [4.114178, 1.240252, 42.465008], [1.641318, 4.307748, 27.648142], [1.639884, 4.307748, 35.342847], [1.63845, 4.307748, 43.037552], [4.416311, 4.01282, 27.079252], [4.414877, 4.01282, 34.773957], [4.413443, 4.01282, 42.468662], [5.249373, 5.487576, 21.586319], [5.247939, 5.487576, 29.281024], [5.246505, 5.487576, 36.975729], [5.245071, 5.487576, 44.670434], [3.283708, 2.713576, 29.290069], [3.282274, 2.713576, 36.984774], [3.28084, 2.713576, 44.679479], [0.105899, 0.0, 23.514518], [0.104465, 0.0, 31.209223], [0.103031, 0.0, 38.903928], [2.879899, 2.774, 23.514518], [2.878465, 2.774, 31.209223], [2.877031, 2.774, 38.903928], [2.774, 2.774, 0.0], [0.105182, 0.0, 27.36187], [0.103748, 0.0, 35.056575], [0.102314, 0.0, 42.75128], [2.879182, 2.774, 27.36187], [2.877748, 2.774, 35.056575], [2.876314, 2.774, 42.75128], [2.911811, 5.435737, 25.436859], [2.910377, 5.435737, 33.131564], [2.908943, 5.435737, 40.826269], [0.07327, 2.661737, 25.43953], [5.619836, 2.661737, 33.134235], [5.618402, 2.661737, 40.82894], [2.847987, 0.112263, 21.592177], [2.846553, 0.112263, 29.286882], [2.845119, 0.112263, 36.981587], [2.843685, 0.112263, 44.676292], [0.137094, 2.886263, 29.284211], [0.13566, 2.886263, 36.978916], [0.134226, 2.886263, 44.673621]]}, "structure_after_relaxing_A": {"symbols": ["O", "O", "O", "O", "O", "O", "O", "O", "O", "O", "O", "O", "O", "O", "O", "O", "O", "O", "O", "O", "O", "O", "O", "O", "O", "O", "O", "O", "O", "O", "O", "O", "O", "Al", "Al", "Al", "Sc", "Sc", "Sc", "Sc", "Sc", "Al", "Al", "Al", "La", "La", "La", "La", "La", "La", "La", "La", "La", "La", "La", "O", "O", "O", "O", "O", "O", "O", "O", "O", "O", "O", "O", "O", "O", "O", "O", "O", "O", "O", "O", "O", "O", "O", "O", "O", "O", "O", "O", "O", "O", "O", "O", "O", "O", "O", "O", "O", "O", "O", "Ta", "Ta", "Ta", "Sb", "Sb", "Sb", "Sb", "Sb", "Sb", "Sb", "Ta", "Ta", "Ta", "Na", "Na", "Na", "Na", "Na", "Na", "Na", "Na", "Na", "Na", "Na", "Na", "Na"], "cell": [[5.548, 0.0, 0.0], [0.0, 5.548, 0.0], [0.101597, 0.0, 46.598632]], "positions": [[1.611056, 1.225709, 46.49736], [1.213009, 1.486229, 7.542552], [1.234378, 1.496134, 15.395479], [4.118072, 1.183917, 8.157556], [4.138932, 1.169187, 16.00756], [1.3833, 4.016683, 46.486255], [1.507206, 4.364083, 7.544874], [1.546654, 4.369237, 15.381151], [4.412268, 4.061771, 8.159878], [4.452977, 4.055299, 15.99117], [0.304241, -0.023485, 1.847761], [0.455351, 0.065029, 9.73175], [0.479377, 0.037043, 17.56509], [2.456544, 2.775217, 1.973893], [2.415247, 2.839029, 9.896287], [2.474373, 2.839324, 17.716322], [1.298209, 1.623974, 4.158704], [1.363391, 1.590083, 12.083163], [1.422617, 1.546136, 19.823315], [3.926882, 1.260391, 3.647574], [4.006329, 1.287771, 11.468159], [4.123723, 1.374006, 19.305068], [1.646077, 4.277377, 4.15148], [1.657587, 4.260229, 12.085486], [1.594683, 4.149906, 19.878838], [4.287271, 3.921351, 3.648286], [4.300525, 3.957917, 11.470482], [4.292382, 3.974081, 19.361227], [5.182332, 5.480361, 5.957252], [5.208566, 5.482971, 13.821895], [3.184804, 2.712014, 5.802821], [3.24867, 2.708971, 13.657358], [3.260889, 2.650105, 21.606112], [0.039206, -0.029207, -0.073129], [0.038639, 0.0, 7.851215], [0.0701, -0.002595, 15.696043], [2.812639, 2.774, 7.851215], [2.852299, 2.77969, 15.695993], [-0.006224, 0.011194, 3.894451], [0.057958, 0.0, 11.776823], [0.108229, -0.012268, 19.592918], [2.815975, 2.775821, 3.934194], [2.831958, 2.774, 11.776823], [2.843786, 2.756145, 19.581546], [2.758031, 5.506534, 1.932087], [2.857415, 5.42138, 9.820563], [2.893372, 5.44482, 17.712755], [5.544615, 2.751233, 1.931792], [5.561182, 2.64738, 9.807475], [0.059062, 2.660946, 17.632129], [2.766339, 0.122497, 5.868884], [2.806502, 0.12662, 13.733082], [0.062679, 2.90471, 5.885727], [0.102734, 2.90062, 13.74617], [0.143573, 2.837078, 21.356804], [1.291522, 1.551574, 23.25071], [1.342329, 1.533748, 30.92295], [1.342171, 1.535012, 38.629905], [4.095487, 1.201514, 23.872838], [4.115336, 1.23882, 31.491841], [4.112189, 1.23944, 39.189375], [4.229444, 1.405003, 0.360022], [1.611286, 4.265214, 23.174339], [1.641594, 4.30918, 30.926604], [1.643764, 4.311559, 38.633613], [4.459597, 3.930025, 23.790088], [4.414601, 4.014252, 31.495495], [4.416299, 4.010939, 39.193085], [4.109399, 4.181652, 0.349006], [0.533054, 0.028811, 25.470344], [0.508991, 0.060424, 33.137422], [0.480852, 0.060227, 40.862525], [2.470797, 2.856526, 25.431955], [2.473222, 2.834424, 33.128376], [2.483405, 2.835445, 40.824663], [1.348493, 1.530334, 27.646093], [1.340619, 1.53518, 35.339194], [1.345312, 1.554507, 43.04024], [4.124745, 1.240752, 27.075354], [4.115612, 1.240252, 34.770303], [4.115232, 1.24056, 42.497129], [1.645792, 4.298157, 27.671687], [1.639884, 4.307748, 35.342847], [1.661004, 4.317183, 43.041892], [4.414324, 4.011441, 27.084679], [4.414877, 4.01282, 34.773957], [4.423951, 4.01339, 42.502335], [5.249565, 5.524733, 21.666906], [5.24077, 5.487451, 29.282264], [5.246505, 5.487576, 36.975729], [5.283761, 5.506909, 44.73972], [3.291275, 2.705723, 29.290901], [3.282274, 2.713576, 36.984774], [3.290875, 2.735767, 44.677899], [0.065249, -0.022611, 23.54021], [0.104465, 0.0, 31.209223], [0.105055, 0.00102, 38.931966], [2.875893, 2.744456, 23.515926], [2.878465, 2.774, 31.209223], [2.879767, 2.775357, 38.903684], [2.772494, 2.734276, -0.045306], [0.109918, -0.00857, 27.37508], [0.103748, 0.0, 35.056575], [0.107224, 0.004105, 42.829154], [2.882881, 2.768511, 27.371696], [2.877748, 2.774, 35.056575], [2.881, 2.774498, 42.737604], [2.898874, 5.412686, 25.50457], [2.910377, 5.435737, 33.131564], [2.910417, 5.442635, 40.852175], [0.079381, 2.636784, 25.492666], [5.619836, 2.661737, 33.134235], [5.623079, 2.663647, 40.853843], [2.847305, 0.083993, 21.332745], [2.849116, 0.111547, 29.307223], [2.845119, 0.112263, 36.981587], [2.889749, 0.042405, 44.67744], [0.140492, 2.883089, 29.299208], [0.13566, 2.886263, 36.978916], [0.124618, 2.878306, 44.664608]]}}, "run_times": ["r²SCAN relaxation of a strained layer in the DFT code, 4 runs (20 atoms): 24 to 95 s each on 16 vCPUs (AMD EPYC, Intel Xeon).", "r²SCAN bands and permittivity of a strained layer in the DFT code, 2 runs (20 atoms): 53 to 79 s each on 16 vCPUs (AMD EPYC, Intel Xeon).", "r²SCAN, HSE06, dielectric-dependent hybrid and spin–orbit levels of a strained layer in the DFT code, 2 runs (20 atoms): 164 to 181 s each on 16 vCPUs (Intel Xeon).", "r²SCAN relaxation of the superlattice (120 atoms): 423 s on 16 vCPUs (Intel Xeon)."]}